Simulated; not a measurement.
{"material": "amorphous SiO₂/largely crystalline HfO₂ with an oxide layer of 75% Mo and 25% Pb", "family": "dipole layers between amorphous silica and largely crystalline hafnia", "design": {"dopant": "Mo", "codopant": "Pb", "share": 25}, "added_cations_1e14_per_cm2": {"Mo": 5.44, "Pb": 1.81}, "method": "Learned potentials made this structure. NEP89 quenched the two films, and PET-MAD relaxed them, and then, with every mass set to 25 u, melted the middle of the stack at 5000 K, held it at 3200 K for 4.5 ps, cooled it to 1400 K in 9 ps and then to 100 K, and relaxed it. r²SCAN at 500 eV (PAW, Γ point, dipole correction) then relaxed it for up to 12 steps, towards 0.12 eV/Å. Atoms tagged 0 stayed where the potentials put them, and those tagged 2 moved as one body. The undoped stacks' and crystalline oxides' values were calculated beforehand in the DFT code, with the same PAW files. A threshold shift is the vacuum step of a blank, which is the same stack with a layer of HfO₂, less this stack's.", "check_against_measurements": "This method missed its check: for six elements, differences between mean shifts were 0.32 V off, where 0.25 was allowed and predicting no change gives 0.44. That supports a large change's direction, and not its size. The other quantities are unchecked. No measured shift was compared for Mo. No measured shift was compared for Pb.", "limits": "There is no silicon channel, gate metal or fixed charge, and the layer was put at the interface by hand. The potentials have no explicit long-range electrostatics. PET-MAD's energies favour large dipoles more than r²SCAN's do, so it probably exaggerates differences between layers. The slab's free faces can set its gap. The melt's height is fixed by an assumed volume for each oxide, which the added thickness mostly repeats.", "note": "This is one small glass. Its step scatters from glass to glass by 0.6 to 1.2 V, depending on the layer, so only the mean of many is a prediction. A state's shares are as the DFT code divides it among the atoms, and another division would give other shares.", "zero_of_the_shifts": "The blank only adds HfO₂ to HfO₂, which should shift nothing, yet its vacuum step lies 0.26 ± 0.05 V from that of the stack with no layer, for an unknown cause. So the zero of these shifts is unsure by about that much, and those from the blank were mostly more negative than the measured ones.", "threshold_shift_of_all_cells_V": {"mean": -0.467, "standard_error": 0.072, "cells": 124, "mean_from_the_stack_with_no_layer": -0.209}, "r2SCAN": {"vacuum_step_hafnia_less_silica_eV": -0.315, "slab_gap_eV": 1.281, "highest_filled_state_shares": {"O": 0.95, "Si": 0.0, "Hf": 0.05, "Mo": 0.0, "Pb": 0.0}, "lowest_empty_state_shares": {"O": 0.36, "Si": 0.03, "Hf": 0.0, "Mo": 0.61, "Pb": 0.0}, "threshold_shift_V": -1.51, "largest_force_left_eV_per_angstrom": 0.119, "dopants": {"Mo": {"effective_coordination_number": 3.93, "oxygen_bond_angstrom": 1.785, "share_of_its_oxygens_on_Si": 0.25, "share_of_its_oxygens_on_Hf": 0.25}, "Pb": {"effective_coordination_number": 3.9, "oxygen_bond_angstrom": 2.396, "share_of_its_oxygens_on_Si": 0.0, "share_of_its_oxygens_on_Hf": 0.33}}, "Si_O_Si_bridges": 45, "oxygens_on_one_Si": 6, "O_O_bonds": 0}, "structure_from_the_learned_potentials": {"cell_angstrom": [10.5, 10.5, 31.0], "elements": "O Si O O O O O O Si Si O O O Si O O O Si O O Si O O O Si Si O Si Si Si Si O O O O O O Si Si O Si O Si O O O O O Si Si O O O Si O O O Si O O Si O Si O O Si Si O O O O O Hf O O O Hf O O O O O O O O O Hf O Hf O O O O O O O Hf O O O O O Hf O Hf O O O Hf O Hf Hf Hf O O O Hf O Hf Hf O O O Hf Hf O Hf O Hf O O Hf O O O Hf O Hf Hf Hf O Hf O O O O O O Mo O Mo O Mo O Mo Pb Mo O O O O O O Pb O O O Mo O O O O", "tags": "1100001100011111010100011011000110001000100101011100010010010101011010002121112222112222121221221112211112122222121211112112212221221111121221111111111111111111111111111111", "positions_angstrom": [[0.477, 5.679, 11.956], [0.803, 1.077, 9.559], [7.84, 9.416, 5.957], [8.157, 5.403, 7.747], [1.144, 0.239, 6.204], [3.814, 4.537, 5.945], [4.94, 7.986, 11.407], [6.711, 1.052, 9.978], [5.002, 1.686, 6.48], [2.759, 5.348, 6.907], [5.724, 2.92, 5.734], [3.3, 9.718, 12.284], [4.499, 10.339, 9.994], [4.703, 9.593, 11.449], [8.332, 4.691, 12.531], [5.912, 5.831, 12.714], [7.448, 3.324, 9.255], [9.333, 5.63, 11.676], [1.737, 1.59, 8.326], [8.326, 7.689, 15.617], [8.158, 5.497, 6.119], [0.932, 2.723, 6.006], [3.029, 6.828, 6.326], [9.205, 5.14, 10.121], [9.636, 8.595, 12.017], [9.995, 9.21, 9.01], [9.752, 8.582, 10.422], [1.225, 2.398, 12.153], [6.322, 9.556, 6.523], [4.019, 7.942, 6.941], [8.679, 4.283, 8.797], [5.212, 5.654, 10.3], [9.007, 7.122, 12.245], [1.177, 5.092, 6.806], [6.14, 9.698, 8.141], [0.122, 8.522, 5.961], [0.523, 3.464, 13.129], [4.744, 5.787, 8.803], [5.435, 4.437, 6.188], [9.903, 0.354, 9.059], [4.823, 6.409, 11.679], [5.652, 0.36, 5.863], [0.051, 3.935, 6.584], [8.027, 1.663, 11.853], [9.838, 3.474, 7.979], [6.247, 3.425, 11.547], [8.956, 8.503, 7.997], [1.573, 10.444, 10.462], [1.746, 10.07, 12.027], [7.173, 2.432, 10.645], [4.578, 7.365, 8.378], [5.369, 8.294, 6.11], [9.338, 4.465, 5.63], [7.455, 0.323, 12.647], [8.583, 6.984, 5.719], [2.973, 9.179, 6.851], [0.558, 2.258, 10.665], [1.333, 9.26, 6.808], [5.412, 1.902, 8.025], [2.088, 5.148, 14.461], [9.041, 8.372, 6.375], [6.002, 10.236, 12.167], [1.845, 1.586, 6.706], [8.607, 9.693, 12.565], [5.596, 4.886, 7.75], [6.738, 4.428, 12.748], [5.612, 0.507, 8.979], [3.397, 1.702, 6.297], [0.669, 8.944, 12.528], [3.217, 5.222, 8.49], [0.969, 8.95, 8.364], [6.674, 5.241, 5.49], [6.486, 7.75, 25.084], [0.638, 1.808, 16.554], [10.442, 6.012, 25.458], [8.481, 9.221, 17.943], [8.109, 9.607, 20.076], [9.347, 2.51, 21.806], [2.384, 9.508, 25.505], [5.189, 9.5, 25.454], [2.703, 4.253, 23.681], [10.483, 4.264, 23.494], [4.079, 9.494, 21.807], [6.611, 2.5, 21.63], [2.385, 6.002, 25.499], [7.958, 0.754, 23.693], [6.484, 0.751, 25.081], [7.63, 9.504, 25.51], [0.245, 4.239, 21.367], [10.489, 0.755, 23.497], [9.347, 9.493, 21.815], [10.435, 2.515, 25.448], [2.708, 0.753, 23.69], [2.548, 6.276, 18.026], [5.239, 7.745, 23.496], [7.961, 7.758, 23.7], [2.781, 9.591, 20.179], [8.618, 2.668, 15.261], [6.15, 2.198, 16.653], [5.232, 4.25, 23.488], [2.378, 2.507, 25.5], [1.664, 0.813, 19.836], [5.547, 0.756, 21.365], [1.354, 9.502, 21.634], [2.858, 2.477, 20.301], [10.491, 7.769, 23.505], [4.083, 4.232, 19.901], [7.955, 4.259, 23.688], [3.823, 6.002, 23.971], [7.626, 2.504, 25.499], [9.073, 6.008, 23.984], [1.235, 4.256, 25.077], [2.834, 5.972, 20.106], [5.238, 0.746, 23.493], [4.552, 1.661, 14.59], [5.188, 5.996, 25.45], [5.472, 7.814, 21.392], [6.46, 8.265, 19.456], [0.161, 7.772, 21.343], [8.159, 5.813, 20.062], [5.184, 2.503, 25.446], [6.904, 4.172, 19.819], [9.162, 7.697, 19.961], [1.241, 7.758, 25.088], [1.235, 0.757, 25.082], [4.103, 6.016, 21.817], [3.824, 9.503, 23.976], [7.631, 6.001, 25.508], [9.068, 2.508, 23.974], [6.624, 6.13, 21.373], [10.44, 9.516, 25.468], [3.819, 2.504, 23.97], [4.111, 2.518, 21.866], [9.419, 4.247, 19.885], [6.664, 9.482, 21.623], [8.089, 2.461, 20.112], [9.36, 5.96, 21.837], [6.481, 4.252, 25.076], [0.24, 0.751, 21.385], [9.077, 9.508, 23.988], [2.709, 7.756, 23.692], [5.518, 4.266, 21.334], [1.396, 2.529, 21.689], [1.358, 5.999, 21.471], [0.048, 7.068, 17.276], [6.401, 3.766, 14.176], [7.894, 6.275, 18.038], [1.642, 4.118, 19.646], [1.899, 4.874, 12.806], [1.528, 7.89, 19.716], [5.141, 8.426, 18.072], [10.342, 4.424, 16.796], [9.615, 2.798, 16.654], [4.125, 0.794, 19.918], [1.701, 7.938, 17.391], [2.215, 0.285, 16.055], [6.167, 2.084, 14.979], [1.424, 0.949, 12.854], [5.199, 7.021, 17.144], [6.899, 0.771, 19.811], [2.641, 3.304, 12.028], [8.6, 2.451, 18.048], [9.396, 0.72, 19.925], [2.064, 4.256, 17.189], [7.198, 0.708, 14.204], [4.087, 7.717, 19.896], [2.308, 7.968, 15.793], [8.768, 7.619, 17.243], [3.291, 9.144, 18.041], [5.778, 9.663, 17.1], [3.311, 5.948, 12.135], [0.904, 9.544, 17.452]]}, "structure_after_r2SCAN": {"cell_angstrom": [10.5, 10.5, 31.0], "elements": "O Si O O O O O O Si Si O O O Si O O O Si O O Si O O O Si Si O Si Si Si Si O O O O O O Si Si O Si O Si O O O O O Si Si O O O Si O O O Si O O Si O Si O O Si Si O O O O O Hf O O O Hf O O O O O O O O O Hf O Hf O O O O O O O Hf O O O O O Hf O Hf O O O Hf O Hf Hf Hf O O O Hf O Hf Hf O O O Hf Hf O Hf O Hf O O Hf O O O Hf O Hf Hf Hf O Hf O O O O O O Mo O Mo O Mo O Mo Pb Mo O O O O O O Pb O O O Mo O O O O", "tags": "1100001100011111010100011011000110001000100101011100010010010101011010002121112222112222121221221112211112122222121211112112212221221111121221111111111111111111111111111111", "positions_angstrom": [[0.528, 5.7, 11.908], [0.811, 1.075, 9.567], [7.84, 9.416, 5.957], [8.157, 5.403, 7.747], [1.144, 0.239, 6.204], [3.814, 4.537, 5.945], [5.053, 8.025, 11.42], [6.745, 1.057, 9.965], [5.002, 1.686, 6.48], [2.759, 5.348, 6.907], [5.724, 2.92, 5.734], [3.337, 9.706, 12.273], [4.537, 10.358, 10.018], [4.761, 9.623, 11.477], [8.405, 4.683, 12.497], [5.986, 5.846, 12.693], [7.448, 3.324, 9.255], [9.387, 5.642, 11.649], [1.737, 1.59, 8.326], [8.808, 7.837, 15.287], [8.158, 5.497, 6.119], [0.932, 2.723, 6.006], [3.029, 6.828, 6.326], [9.233, 5.149, 10.094], [9.674, 8.596, 12.011], [9.995, 9.21, 9.01], [9.799, 8.556, 10.413], [1.317, 2.43, 12.126], [6.322, 9.556, 6.523], [4.019, 7.942, 6.941], [8.679, 4.283, 8.797], [5.292, 5.685, 10.272], [9.049, 7.121, 12.234], [1.177, 5.092, 6.806], [6.14, 9.698, 8.141], [0.122, 8.522, 5.961], [0.638, 3.499, 13.112], [4.744, 5.787, 8.803], [5.435, 4.437, 6.188], [9.903, 0.354, 9.059], [4.919, 6.444, 11.653], [5.652, 0.36, 5.863], [0.051, 3.935, 6.584], [8.079, 1.673, 11.827], [9.838, 3.474, 7.979], [6.287, 3.427, 11.578], [8.956, 8.503, 7.997], [1.59, 10.436, 10.447], [1.787, 10.083, 12.017], [7.192, 2.436, 10.652], [4.578, 7.365, 8.378], [5.369, 8.294, 6.11], [9.338, 4.465, 5.63], [7.516, 0.35, 12.656], [8.583, 6.984, 5.719], [2.973, 9.179, 6.851], [0.595, 2.269, 10.66], [1.333, 9.26, 6.808], [5.412, 1.902, 8.025], [2.232, 5.244, 14.366], [9.041, 8.372, 6.375], [6.021, 10.32, 12.221], [1.845, 1.586, 6.706], [8.625, 9.695, 12.496], [5.596, 4.886, 7.75], [6.816, 4.447, 12.756], [5.63, 0.515, 8.984], [3.397, 1.702, 6.297], [0.698, 8.971, 12.521], [3.217, 5.222, 8.49], [0.969, 8.95, 8.364], [6.674, 5.241, 5.49], [7.223, 7.902, 24.786], [0.902, 1.72, 16.031], [11.18, 6.163, 25.159], [9.128, 9.369, 17.604], [8.818, 9.757, 19.769], [10.083, 2.664, 21.508], [3.121, 9.66, 25.206], [5.926, 9.651, 25.156], [3.44, 4.404, 23.382], [11.22, 4.415, 23.196], [4.807, 9.646, 21.501], [7.336, 2.653, 21.342], [3.122, 6.154, 25.2], [8.696, 0.905, 23.395], [7.222, 0.903, 24.782], [8.368, 9.656, 25.212], [0.958, 4.385, 21.074], [11.227, 0.906, 23.199], [10.071, 9.636, 21.505], [11.172, 2.667, 25.15], [3.446, 0.904, 23.391], [3.084, 6.39, 17.71], [5.977, 7.896, 23.197], [8.698, 7.909, 23.401], [3.499, 9.756, 19.887], [8.812, 2.789, 15.034], [6.654, 2.328, 16.761], [5.969, 4.401, 23.19], [3.116, 2.659, 25.201], [2.378, 0.987, 19.534], [6.273, 0.902, 21.074], [2.066, 9.644, 21.31], [3.578, 2.634, 20.025], [11.228, 7.92, 23.206], [4.787, 4.39, 19.602], [8.692, 4.41, 23.389], [4.56, 6.154, 23.673], [8.363, 2.656, 25.201], [9.81, 6.159, 23.685], [1.972, 4.408, 24.779], [3.539, 6.125, 19.814], [5.975, 0.898, 23.194], [4.885, 1.77, 14.858], [5.925, 6.147, 25.151], [6.178, 7.969, 21.088], [7.105, 8.485, 19.127], [0.857, 7.917, 21.048], [8.873, 5.955, 19.758], [5.921, 2.654, 25.148], [7.614, 4.322, 19.531], [9.868, 7.846, 19.64], [1.978, 7.909, 24.789], [1.973, 0.908, 24.784], [4.826, 6.16, 21.515], [4.562, 9.655, 23.678], [8.368, 6.152, 25.21], [9.806, 2.66, 23.676], [7.341, 6.303, 21.047], [11.178, 9.667, 25.17], [4.556, 2.655, 23.671], [4.848, 2.678, 21.565], [10.132, 4.392, 19.575], [7.397, 9.62, 21.325], [8.791, 2.611, 19.841], [10.08, 6.111, 21.525], [7.218, 4.404, 24.778], [0.957, 0.905, 21.084], [9.814, 9.66, 23.69], [3.447, 7.907, 23.394], [6.228, 4.427, 21.036], [2.129, 2.682, 21.405], [2.08, 6.145, 21.18], [0.621, 7.224, 16.81], [6.528, 3.846, 14.216], [8.52, 6.429, 17.742], [2.329, 4.263, 19.361], [1.986, 4.931, 12.728], [2.238, 7.99, 19.417], [5.786, 8.593, 17.748], [10.862, 4.441, 16.441], [10.047, 2.852, 16.265], [4.837, 0.947, 19.636], [2.226, 8.081, 17.213], [2.872, 0.404, 16.03], [6.55, 2.182, 15.097], [1.527, 0.984, 12.816], [5.782, 7.142, 16.886], [7.61, 0.92, 19.525], [2.714, 3.338, 11.955], [9.205, 2.543, 17.763], [10.104, 0.869, 19.634], [2.552, 4.346, 16.963], [7.383, 0.736, 14.218], [4.769, 7.847, 19.599], [2.878, 8.399, 15.635], [9.335, 7.768, 16.888], [3.972, 9.344, 17.799], [6.414, 9.766, 16.688], [3.385, 5.99, 12.034], [1.489, 9.649, 17.542]]}, "run_times": ["melt and quench of 2 cells with the learned potential PET-MAD, 64 runs (172 atoms): 2,298 to 9,386 s each on 4 vCPUs (AMD EPYC, Intel Xeon).", "r²SCAN relaxation, 128 runs (172 atoms): 112 to 1,208 s each on 16 vCPUs (AMD EPYC, Intel Xeon).", "HSE06 single point, 4 runs (172 atoms): 526 to 946 s each on 16 vCPUs (AMD EPYC, Intel Xeon)."]}